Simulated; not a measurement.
{"formula": "CrPaO4", "space_group": "Pbcn", "property": "effective masses", "method": {"name": "r²SCAN+U without spin–orbit coupling or phonons, as the bare bands' conductivity masses, averaged over each edge's carriers at 300 K", "program": "The DFT code and BoltzTraP2 26.3.1"}, "notes": ["A carrier's mass is the harmonic mean over directions.", "The distance to the next band is the least at one k-point, among the states within 0.1 eV of the edge.", "The moments are held in their order, which a real crystal may have lost at 300 K. Another order, even of nearly the same energy, can halve or double a heavy mass.", "Values are capped at 50 mₑ. A heavier mass is only rough, and the interpolation's noise can make it far too light.", "These masses can depend strongly on the U, and with the same U two codes differed by a quarter in one of our tests. Real carriers in such a crystal may hop as small polarons, which are left out.", "In reality an actinide's 5f bands are much changed by spin–orbit coupling and by correlation, which are left out, so the figures for any edge that is made of them are only a rough guide.", "Coordinates of k are in the reciprocal axes of the conventional cell.", "The remaining notes are on the crystal's structure and ground state.", "Few compounds of Pa have been made, so a missing competing phase is likelier than usual.", "In our tests on oxides, the gap in r²SCAN with a U missed measured ones by 0.5 eV on average, and was about as often too wide as too narrow.", "With spin–orbit coupling a gap in r²SCAN+U is usually too narrow, so it needn't be nearer the real one than the gap without.", "r²SCAN+U can choose the wrong magnetic order, or give one to a crystal that really has none."], "caution": "Some of these results are doubtful; see the notes after them.", "values": {"electron_mass_mₑ": 39, "electron_masses_by_direction_mₑ": {"along a": 21, "along c": 43, "along b": "over 50"}, "electron_density_of_states_mass_mₑ": 32, "effective_density_of_conduction_states_at_300_K_per_cm3": 4.6e+21, "conduction_bottom_at": "zone-boundary point k = (0.5, 0, 0.5)", "distance_to_the_next_conduction_band_of_its_spin_eV": 0.0, "hole_mass_mₑ": 8.8, "hole_masses_by_direction_mₑ": {"along a": 5.5, "along c": 10, "along b": 16}, "hole_density_of_states_mass_mₑ": 12, "effective_density_of_valence_states_at_300_K_per_cm3": 1.1e+21, "valence_top_at": "near k = (0.5, 0.5, 0.07)", "distance_to_the_next_valence_band_of_its_spin_eV": 0.0}, "structure": {"cell": {"a": 4.965, "b": 11.874, "c": 5.076}, "sites": [["Cr", "4c", 0, 0.0627, 0.25], ["Pa", "4c", 0, 0.3348, 0.25], ["O", "8d", 0.2171, 0.1879, 0.0933], ["O", "8d", 0.2248, 0.0509, 0.5686]], "relaxed_in": "r²SCAN+U (U = 1 eV on Cr)", "starting_structure": "a guess, made by putting other elements into another crystal's structure, and relaxing or resizing it with learned potentials"}, "ground_state": {"method": "r²SCAN+U", "program": "dft", "energy_above_hull_meV_per_atom": 0, "magnetic_order": "antiferromagnetic"}, "notes_on_the_results": {"notes": ["Electrons, whose edge lies at the zone-boundary point k = (0.5, 0, 0.5): 20.7 mₑ along a, 43.1 along c and 190 along b, with a harmonic mean of 39.0. Their density-of-states mass, with all bands and valleys, is 32.2 mₑ. Two bands of one spin meet at the edge, to within 5 meV.", "HSE06 puts the conduction bottom near k = (0.33, 0, 0.5), so the electrons' masses may differ from these.", "HSE06 puts the valence top at zone-boundary point k = (0.5, 0.5, 0), so the holes' masses may differ from these."], "on_the_method": {"known_error": "We have no test on magnets or on bands as narrow as its electrons' and holes', whose masses depend strongly on the functional and the U, and whose real carriers often hop as small polarons."}}, "run_times": {"this_property": ["r²SCAN+U single point with band energies, 6 runs (24 atoms, 144 k-points, spin-polarised): from 2.0 min (bands at 2 k-points) to 9.8 min (bands at 320 k-points) on 16 vCPUs (Intel Xeon), summing to 29 min.", "BoltzTraP2, band interpolation and Boltzmann transport (24 atoms, 40 bands, 252 irreducible k-points): 13 s on 4 vCPUs (AMD EPYC).", "Together these used 7.9 vCPU-hours."]}}